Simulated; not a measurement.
{"formula": "HfCrGa2", "space_group": "Pnma", "property": "orbital make-up of the electronic states", "method": {"name": "r²SCAN, with Löwdin's projections of the states", "program": "our DFT code", "known_error": "In our tests on 61 crystals, our DFT code and VASP agreed within 0.05 eV on a centre and 1 point on a share nine times in ten, but another choice of orbitals often changes a share by 10 to 60% of itself, and typically moves a centre by 0.1 eV, or by 0.3 for an early metal's d and 0.7 for a metal's p."}, "notes": ["Our DFT code projects the states on free atoms' orbitals, made orthogonal by Löwdin's method, and our own script averages over energy, so counts and shares are approximate.", "A shell's centre is the mean energy of the middle 80% of its filled states, over all its element's atoms, and its marks are the means around their 10% and 90% points. Its count includes its share of the bonds, so a formally empty shell has one too.", "Energies are from the Fermi level, and states are counted down to −17 eV. A shell may have gaps between its marks, so its centre is a mean and needn't be a level. Weight in a distant band can pull a mark far out, and the centre too.", "Densities of states are of both spins, and are converged to about 5%, except beside narrow peaks and in dips. Those at the Fermi level are averaged over about 0.1 eV, so beside a steep edge they take in its tail.", "The rest of the states lies in shells that aren't named, such as most elements' outer s, or in no orbital, as between the atoms. Most metals' empty p shells aren't projected on, so their neighbours' counts and shares take in part of that weight.", "These states are calculated without spin–orbit coupling, which would split Hf 5d.", "The remaining notes are on the crystal's structure and ground state.", "r²SCAN puts the magnetic metals Cr, Fe and Co too low in energy beside many of their compounds, so one that has been made can seem unstable, most of all where that element is among its competing phases.", "r²SCAN can give a metal moments that are too large, or that the real one lacks, and can choose the wrong order."], "values": {"filled_shells": {"Hf 5d": {"electrons_per_atom": 3.1, "centre_eV": -2.16, "lower_mark_eV": -6.1, "upper_mark_eV": -0.5}, "Cr 3d": {"electrons_per_atom": 5.1, "centre_eV": -2.07, "lower_mark_eV": -4.2, "upper_mark_eV": -0.7}, "Ga 4s": {"electrons_per_atom": 1.1, "centre_eV": -6.7, "lower_mark_eV": -9.5, "upper_mark_eV": -2.9}, "Ga 4p": {"electrons_per_atom": 2.3, "centre_eV": -3.12, "lower_mark_eV": -7.6, "upper_mark_eV": -0.9}}, "states_at_the_fermi_level_per_eV_per_atom": 0.45, "mean_states_per_eV_per_atom_in_ranges_from_the_fermi_level": {"−1.5 to 0 eV": 0.68, "−0.3 to 0 eV": 0.47, "0 to 0.3 eV": 0.38, "0 to 1.5 eV": 0.53}, "shares_at_the_fermi_level_percent": {"Cr 3d": 38, "Hf 5d": 36, "Ga 4p": 20, "Ga 4s": 3, "the rest": 4}, "states_at_the_fermi_level_per_eV_per_atom_of_its_element": {"Hf 5d": 0.65, "Cr 3d": 0.68, "Ga 4s": 0.025, "Ga 4p": 0.18}}, "structure": {"cell": {"a": 10.087, "b": 8.472, "c": 9.198}, "sites": [["Hf", "4c", 0.1844, 0.25, 0.1657], ["Hf", "8d", 0.0468, 0.5204, 0.6654], ["Cr", "4a", 0, 0, 0], ["Cr", "8d", 0.2448, 0, 0.9235], ["Ga", "4c", 0.0941, 0.25, 0.8618], ["Ga", "4c", 0.1259, 0.25, 0.4784], ["Ga", "4c", 0.3838, 0.25, 0.9357], ["Ga", "4c", 0.4009, 0.25, 0.3769], ["Ga", "8d", 0.1847, 0.5804, 0.1764]], "relaxed_in": "r²SCAN", "starting_structure": "a calculated one from the Materials Project"}, "ground_state": {"method": "r²SCAN", "program": "our DFT code", "energy_above_hull_meV_per_atom": 24, "magnetic_order": "antiferromagnetic"}, "notes_on_the_results": {"notes": ["Within 1.5 eV of the Fermi level the density of states, per eV and atom and averaged over about 0.1 eV, is highest (0.95) at −1.45 eV. Within 1.5 eV of the Fermi level it is lowest (0.36) at +0.15 eV.", "The remaining notes are on the crystal's structure and ground state.", "Against the structure on which the magnetic orders were first compared, the lowest one's relaxation shifts atoms by up to 0.06 Å."]}, "run_times": {"this_property": ["Our DFT code, r²SCAN single point with density of states (48 atoms, 80 k-points, 392-point k-mesh for the density of states, spin-polarised): 33 min on 16 vCPUs (Intel Xeon)."]}}